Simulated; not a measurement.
{"step": "Si3H8* → SiH3SiHSiH3* + H*", "covered_by": "Br*, 8 in the cell, or 6.5 a nm²", "face": "tetragonal MoSi₂(112)", "about": "Part of a network of reactions for the thermal atomic layer deposition of MoSi2 on itself. The slab was cut from the crystal at rev-vdW-DF2's lattice (a = 3.215, c = 7.867 Å), and is 8.3 Å thick, with its lowest 57% of atoms held and Si outermost. In rev-vdW-DF2 it had the lowest surface energy of 19 endings of 9 low-index faces that aren't polar, each in its smallest cell, at chemical potentials midway between those of the film's equilibria with its two neighbouring solids. In rev-vdW-DF2's tests of this slab with Cl, CO and an adatom, a finer k-mesh than the energies' moved an energy of adsorption by up to 0.02 eV (1.8%), a wider cell (where the site was the same) by 0.03 eV (2.3%), and more held layers by 0.09 eV (7.4%), where the percentages are of those energies' mean size. Its outer atoms shift off their symmetric places, in patterns that lie within 0.02 eV a cell of one another. The film is taken to be this form of the crystal, though it may grow in another, or be amorphous.", "method": "Plane-wave PAW DFT in our DFT code. rev-vdW-DF2 made the structures and vibrations, from starts that learned potentials proposed, and r²SCAN+rVV10, optB88-vdW and RPBE are single points on those structures. optB88-vdW is close kin to rev-vdW-DF2, so their agreement shows little. RPBE has no dispersion, so it binds large fragments too weakly, to the slab and to each other. A star marks what is adsorbed. Energies are electronic, with no zero-point energy unless they say so. PET-MAD ran with D3 dispersion. The slab is Mo24Si60, with its lowest 48 atoms held, in a cell of 1.24 nm² by 27.5 Å, with a dipole correction. Its k-mesh is 2×2 shifted for structures and 3×3 for energies, which are extrapolated from a Gaussian smearing of 0.2 eV. Each energy had a search for lower electronic states. rev-vdW-DF2's also tested for a magnet, and the other methods have spin only where it found one. In a bond or a structure the slab's atoms are marked (s) and the layer's (l), and z is from the slab's highest atom under the layer alone. Atoms count as bonded within 1.22 times the sum of their covalent radii plus 0.1 Å, and hollows of different stacking aren't told apart. Wavenumbers are with the slab held still, so by the reduced mass the stretch of a bond to one of its atoms is too low, by up to about half where that atom is much the lighter. The layer is held still too, so the stretch of a heavy atom's bond to one of its light atoms can be several times too low. The layer's copies are spectators, and whatever the equation names is added to them. Every structure has that same count, which stay whole on the slab but are arranged anew, and its energy is taken against the layer alone, as its own search arranged it, which needn't be the lowest way. What is added can squeeze the spectators into the rest of a small cell, which can cost more than on a wide face at this coverage. Only a metal atom that is added, bare or in a complex, may bond to spectators, and not if one of its ligands is their like. Any other bond to one counts as another species, and so as another step. Whether such a layer would form, or last at a process's temperature, isn't tested here. Each reactant and product is at its lowest found, in a cell of its own with the whole layer. But Si3H8* was sought by landing the free molecule, so a lower form may lie behind a barrier. A path may pass through such a form, and the values still count from the given one.", "the_layer_alone_in_rev-vdW-DF2": {"copies_by_their_bonds": {"Br to 1 Si": 6, "Br to 1 Mo and 1 Si": 2}, "it_rebuilds_the_face": "It moves atoms of the slab by up to about 0.9 Å."}, "search": "The learned potential PET-MAD began 18 scans and 40 guesses with the bonds half made, tried tops in 112 further arrangements of the spectators, and refined the lowest. DFT tried 2 of its lowest paths, and a lower one may exist. Moves between sites, of the spectators too, are taken to be faster than the step.", "known_errors": ["Against 15 barriers of small molecules on Ru, Rh, Ir and NiAl, derived from measurements (three are those of functionals that match molecular beams, one of them RPBE), the mean absolute error was 0.41 eV (46% of the mean size) in rev-vdW-DF2, 0.50 (55%) in r²SCAN+rVV10, 0.35 (39%) in optB88-vdW and 0.16 (18%) in RPBE. On average rev-vdW-DF2 put the 7 from the gas 0.56 eV (77%) too low, the 5 splittings on the surface 0.29 eV (31%) too low and the 3 recombinations 0.28 eV (22%) too high. In rev-vdW-DF2, 29 differences between them of over 0.2 eV (0.87 on average) were 58% off, and 86% had the right sign. So rev-vdW-DF2 missed our pass mark (0.2 eV and 25%, with differences under 50% off and 85% right in sign). RPBE met it. Trends between faces are barely tested. No measured case had a halogen, a precursor or a large ligand, or was on Mo or a silicide.", "That check is of clean faces. Among spectators only two values were checked, water's binding among O on Ru and CO's barrier to burning among O on Rh (with 0.44 of a layer, against the measured 0.5), and the mean absolute error was 0.18 eV (20% of the mean size) in rev-vdW-DF2, 0.33 (37%) in r²SCAN+rVV10, 0.18 (21%) in optB88-vdW and 0.27 (30%) in RPBE. These are too few for a pass.", "A lower arrangement may exist. A fragment that is no step's reactant has seldom had such a start.", "Of 161 random states and tops on covered faces, a search twice as long from another seed found one lower by over 0.1 eV for 29 (18%), by 1.12 eV at most, and only a higher one for 25. It found one for 1 of the 2 that had none.", "In 14 random cases with no spin in the narrower cells, VASP's r²SCAN+rVV10 gave the saddles' heights over their two ends within 0.008 eV of this program's on average (1.0% of their mean size), and 0.04 eV at worst."], "outcome": "The top is a saddle that was converged on DFT's forces, with a negative curvature along its mode. DFT relaxations from its two sides gave the structures before and after it. Those could stop at 0.05 eV/Å, so either may be a shelf and no true minimum.", "top_above_the_reactants_eV": {"covered": {"rev-vdW-DF2": 1.26, "r²SCAN+rVV10": 1.2, "optB88-vdW": 1.3, "RPBE": 2.25, "range": "1.05 eV, 70% of their mean size (0.10 eV without RPBE)"}, "clean": {"rev-vdW-DF2": 0.38, "r²SCAN+rVV10": 0.33, "optB88-vdW": 0.46, "RPBE": 0.43}}, "top_above_the_free_molecule_eV": {"covered": {"rev-vdW-DF2": 0.81, "r²SCAN+rVV10": 0.74, "optB88-vdW": 0.7, "RPBE": 2.57, "range": "1.87 eV, 155% of their mean size (0.11 eV without RPBE)", "signs": "agree"}, "clean": {"rev-vdW-DF2": -0.16, "r²SCAN+rVV10": -0.19, "optB88-vdW": -0.18, "RPBE": 0.7}}, "top_above_the_products_eV": {"covered": {"rev-vdW-DF2": 1.27, "r²SCAN+rVV10": 1.31, "optB88-vdW": 1.22, "RPBE": 1.29, "range": "0.09 eV, 7% of their mean size (0.09 eV without RPBE)"}, "clean": {"rev-vdW-DF2": 1.6, "r²SCAN+rVV10": 1.71, "optB88-vdW": 1.67, "RPBE": 1.65}}, "reaction_energy_eV": {"covered": {"rev-vdW-DF2": -0.02, "r²SCAN+rVV10": -0.12, "optB88-vdW": 0.08, "RPBE": 0.96, "range": "1.08 eV, 366% of their mean size (0.20 eV without RPBE)", "signs": "differ"}, "clean": {"rev-vdW-DF2": -1.22, "r²SCAN+rVV10": -1.37, "optB88-vdW": -1.2, "RPBE": -1.22}}, "rise_of_the_top_from_the_clean_face_eV": {"rev-vdW-DF2": 0.98, "r²SCAN+rVV10": 0.94, "optB88-vdW": 0.88, "RPBE": 1.87, "range": "0.99 eV, 85% of their mean size (0.10 eV without RPBE)", "signs": "agree"}, "rates": {"about": "By transition-state theory, at kT/h over the highest in free energy of the top and the two sides, with no tunnelling, diffusion or count of equivalent paths. Where two fragments meet, a constant is per site, and is to be multiplied by both coverages. The adsorbate's atoms vibrate harmonically on a rigid slab, with imaginary modes and those under 50 cm⁻¹ raised to that, which understates the entropy of what is loosely bound. They leave out the layer's own vibrations and the entropy of its arrangements.", "°C": [200, 300, 400], "forward": {"rev-vdW-DF2_zero_point_change_to_the_top_eV": -0.06, "rev-vdW-DF2_prefactor_over_the_top_at_300_°C_per_s": "2.9e+11", "log10_rate_constant_per_s": {"rev-vdW-DF2": [-1.3, 0.9, 2.5], "r²SCAN+rVV10": [-0.7, 1.4, 2.9], "optB88-vdW": [-1.8, 0.5, 2.2], "RPBE": [-11.9, -7.8, -4.9], "range": [11.2, 9.2, 7.8], "range_without_RPBE": [1.1, 0.9, 0.7]}}, "backward": {"rev-vdW-DF2_zero_point_change_to_the_top_eV": -0.04, "rev-vdW-DF2_prefactor_over_the_top_at_300_°C_per_s": "1.2e+13", "log10_rate_constant_per_s": {"rev-vdW-DF2": [-0.1, 2.2, 3.9], "r²SCAN+rVV10": [-0.6, 1.8, 3.5], "optB88-vdW": [0.4, 2.7, 4.3], "RPBE": [-0.3, 2.1, 3.8], "range": [1.0, 0.9, 0.8], "range_without_RPBE": [1.0, 0.9, 0.8]}}, "from_the_gas": {"about": "Of an ideal gas that is trapped at every collision, and then either leaves or takes this step, on 15 sites a nm². It assumes a free way to where the path begins, which may be a ready hole in the layer, so the real chance may be orders of magnitude lower.", "collisions_per_site_and_s_at_10_Pa": [8400.0, 7600.0, 7000.0], "log10_chance_per_collision_if_the_way_in_is_free": {"rev-vdW-DF2": [-13.8, -12.1, -10.9], "r²SCAN+rVV10": [-13.0, -11.5, -10.4], "optB88-vdW": [-12.5, -11.1, -10.1], "RPBE": [-32.5, -27.6, -24.1], "range": [20.0, 16.5, 14.0], "range_without_RPBE": [1.3, 1.0, 0.8]}}}, "in_rev-vdW-DF2": {"apart": {"Si3H8*": "it lies clear of the slab", "H*": "H to 1 Mo", "SiH3SiHSiH3*": "Si to 1 Si"}, "along_the_path": {"before": {"eV_against_the_top_on_the_structures_mesh": -0.68, "parting_Si5–H6_Å": 1.57, "bonded": "H to 1 Si"}, "top": {"eV_against_the_top_on_the_structures_mesh": 0.0, "parting_Si5–H6_Å": 2.15, "bonded": "Si to 1 Si; H to 1 Si"}, "after": {"eV_against_the_top_on_the_structures_mesh": -0.86, "parting_Si5–H6_Å": 3.35, "bonded": "Si to 1 Si; H to 1 Mo and 2 Si"}}, "at_the_top": {"bonds_to_the_slab_Å": {"Si5–Si(s)": [2.49], "H6–Si(s)": [1.56]}, "own_bonds_Å": {"Si1–H2": 1.49, "Si1–H3": 1.49, "Si1–H4": 1.49, "Si1–Si5": 2.36, "Si5–H7": 1.51, "Si5–Si8": 2.36, "Si8–H9": 1.5, "Si8–H10": 1.49, "Si8–H11": 1.49}, "bader_charge_e": -0.26, "bader_charges_e": {"Si1": 2.05, "Si5": 0.63, "Si8": 2.03}, "work_function_eV": {"the_layer_alone": 5.46, "with_it": 5.11}, "wavenumbers_cm-1": "449i 52 63 91 96 107 144 189 217 264 389 402 452 476 479 519 527 599 642 820 842 893 902 911 928 1719 2052 2129 2146 2154 2159 2174 2198", "to_the_nearest_spectators_Å": ["H6–Br(l) 2.79", "H11–Br(l) 2.81", "H7–Br(l) 3.38"], "structure_Å": "Si1 0.00 0.00 3.49; H2 -0.36 1.11 2.57; H3 1.02 0.45 4.49; H4 -1.22 -0.44 4.25; Si5 0.82 -1.90 2.35; H6 -0.98 -1.83 1.19; H7 2.30 -1.88 2.09; Si8 0.16 -3.69 3.74; H9 1.08 -3.61 4.92; H10 -1.24 -3.42 4.20; H11 0.23 -5.05 3.14; Si(s) 0.03 -1.80 0.00; Br(l) -3.52 -1.24 2.21; Br(l) 0.47 -7.12 1.25; Br(l) 5.68 -1.82 2.24"}}, "notes": ["In RPBE the reactant lies above the free molecule at this structure, so barriers and rates from that state mean little there."], "notes_on_the_results": {"doubts": ["Si3H8*, with the layer, moves an atom of the slab by about 0.91 Å, so it doesn't simply lie on the face as that was cut.", "H*, with the layer, moves an atom of the slab by about 0.88 Å, so it doesn't simply lie on the face as that was cut.", "SiH3SiHSiH3*, with the layer, moves an atom of the slab by about 1.01 Å, so it doesn't simply lie on the face as that was cut.", "The top, with the layer, moves an atom of the slab by about 0.94 Å, so it doesn't simply lie on the face as that was cut."]}, "run_times": ["a search for a fragment's layers with the learned potential PET-MAD (102 atoms): 2,178 s on 16 vCPUs (AMD EPYC).", "anneals by molecular dynamics, and relaxations with a learned potential, and not DFT (92 atoms): 84 s on one shared H100.", "relaxations with a learned potential, and not DFT (92 atoms): 2 s on one shared H100.", "rev-vdW-DF2 relaxation of a slab in our DFT code, 5 runs (92 atoms): 58 to 114 s each on 16 vCPUs (AMD EPYC, Intel Xeon).", "rev-vdW-DF2 single point on a slab in our DFT code, with a search for lower electronic states, 4 runs (92 to 103 atoms): 41 to 538 s each on 16 vCPUs (AMD EPYC, Intel Xeon).", "a search for a fragment's poses with the learned potential PET-MAD (95 atoms): 628 s on 16 vCPUs (AMD EPYC).", "a search for a step's saddles with the learned potential PET-MAD, 2 runs (95 to 103 atoms): 1,025 to 3,227 s each on 16 vCPUs (AMD EPYC, Intel Xeon).", "a search for a fragment's poses among spectators with the learned potential PET-MAD (103 atoms): 788 s on 16 vCPUs (AMD EPYC).", "rev-vdW-DF2 search for a saddle and its ends in our DFT code, with the learned potential PET-MAD choosing the steps (103 atoms): 524 s on 16 vCPUs (AMD EPYC).", "r²SCAN+rVV10 single point on a slab in our DFT code, with a search for lower electronic states, 2 runs (92 to 103 atoms): 133 to 148 s each on 16 vCPUs (AMD EPYC, Intel Xeon).", "optB88-vdW single point on a slab in our DFT code, with a search for lower electronic states, 2 runs (92 to 103 atoms): 42 to 49 s each on 16 vCPUs (AMD EPYC).", "RPBE single point on a slab in our DFT code, with a search for lower electronic states, 2 runs (92 to 103 atoms): 52 to 90 s each on 16 vCPUs (Intel Xeon).", "rev-vdW-DF2 force constants of an adsorbate by finite differences in our DFT code, 2 runs (103 atoms): 734 to 1,178 s each on 16 vCPUs (AMD EPYC, Intel Xeon)."]}